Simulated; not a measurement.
{"formula": "La2HfRh4As3", "space_group": "P-4m2", "property": "Bader charges", "method": {"name": "r²SCAN, with Bader's analysis of the density", "program": "our DFT code", "known_error": "In our tests on over 100 crystals, our DFT code's and VASP's mean charges of an element differed by 0.01 e in the median, and by about 0.3 e at most, in perchlorates, where our DFT code's match a calculation with all the electrons."}, "notes": ["Sites are numbered by element in the order of the structure's list, and are given only where an element's atoms differ by 0.05 e or more.", "A Bader charge is not an oxidation state: in a salt it's usually smaller, and in an alloy it also counts how the atoms share the space.", "Our own script averages the atoms' charges, and gives any maximum of the density on a bond between two like atoms of a non-metal or metalloid to those atoms.", "Electrons between the atoms, as in an electride, count as an atom's unless the density has a maximum there.", "The values leave out spin–orbit coupling."], "values": {"mean_charges_e": {"La": 1.54, "Hf": 1.52, "Rh": -0.73, "As": -0.56}, "charges_of_unlike_sites_e": {"Rh1": -0.39, "Rh2": -0.37, "Rh3": -1.07, "As1": -0.74, "As2": -0.48}, "mean_basin_volumes_Å3": {"La": 20.8, "Hf": 14.8, "Rh": 19.5, "As": 18.9}}, "structure": {"cell": {"a": 4.159, "c": 11.043}, "sites": [["La", "2g", 0, 0.5, 0.269], ["Hf", "1a", 0, 0, 0], ["Rh", "1c", 0.5, 0.5, 0.5], ["Rh", "1d", 0, 0, 0.5], ["Rh", "2g", 0, 0.5, 0.8576], ["As", "1b", 0.5, 0.5, 0], ["As", "2g", 0, 0.5, 0.6318]], "relaxed_in": "r²SCAN", "starting_structure": "a calculated one from the Alexandria database"}, "ground_state": {"method": "r²SCAN", "program": "our DFT code", "energy_above_hull_meV_per_atom": 138, "magnetic_order": "none"}, "run_times": {"this_property": ["Our DFT code, r²SCAN single point with Bader charges (10 atoms, 432 k-points): 56 s on 4 vCPUs (Intel Xeon)."]}}